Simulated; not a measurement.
{"formula": "BaSrOSe", "space_group": "Pca2_1", "property": "band gap", "method": {"name": "HSE06, without phonons or spin–orbit coupling, but for the values that name the coupling", "program": "dft", "known_error": "In our tests on 150 semiconductors to which it gave 1 to 4 eV, HSE06 missed the measured gap by 0.3 eV on average, and was up to about 1 eV too narrow in ionic ones."}, "notes": ["In our tests on 16 gaps under 4 eV, HSE06 with the coupling was 0.2 eV narrower than measured on average, and it can be 1 eV narrower in an ionic crystal."], "values": {"band_gap_eV": 3.17, "gap_type": "direct", "valence_top_at": "Γ", "conduction_bottom_at": "Γ", "least_direct_gap_eV": 3.17, "band_gap_with_spin_orbit_eV": 3.07}, "structure": {"cell": {"a": 6.875, "b": 10.425, "c": 6.65}, "sites": [["Ba", "4a", 0.004, 0.1636, 0], ["Sr", "4a", 0.1058, 0.5745, 0.0966], ["O", "4a", 0.0786, 0.5949, 0.4551], ["Se", "4a", 0.011, 0.156, 0.4944]], "relaxed_in": "r²SCAN+rVV10", "starting_structure": "a calculated one from the Open Quantum Materials Database"}, "ground_state": {"method": "r²SCAN+rVV10", "program": "dft", "energy_above_hull_meV_per_atom": 152, "band_gap_eV": 2.59, "magnetic_order": "none"}, "notes_on_the_results": {"notes": ["The gap with spin–orbit coupling is HSE06's, less the 0.10 eV that the coupling takes from the gap in r²SCAN on this structure."]}, "run_times": {"this_property": ["HSE06 single point with band energies (16 atoms, 24 k-points, bands at 2 k-points): 33 s on 16 vCPUs (AMD EPYC).", "r²SCAN single point, 2 runs (16 atoms): 14 s (24 k-points) and 38 s (90 k-points) on 4 vCPUs.", "r²SCAN single point with band energies (16 atoms, 24 k-points, bands at 57 k-points): 20 s on 16 vCPUs (AMD EPYC).", "r²SCAN single point with band energies (16 atoms, 24 k-points, bands at 4 k-points): 22 s on 4 vCPUs (AMD EPYC).", "r²SCAN+SOC single point with band energies (16 atoms, 24 k-points, with a search for the band edges over many further k-points): 2.3 min on 16 vCPUs (AMD EPYC).", "Together these used 56 vCPU-minutes.", "Of these, the runs added for a study of the band edges with spin–orbit coupling (methods run: r²SCAN, r²SCAN+SOC) used 47 vCPU-minutes.", "A calculation may also rest on runs that weren't added for it."]}}